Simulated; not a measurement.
{"formula": "Ce2Ac3UN6", "space_group": "C2/m", "property": "plasma frequency and Fermi velocity", "method": {"name": "r²SCAN", "program": "The DFT code and BoltzTraP2 26.3.1", "known_error": "In our tests on 28 metals, its plasma frequencies missed the measured ones by 13% in the median and were mostly too high, most of all in the magnets Fe and FeSn, at 1.7 and 2.6 times the measured."}, "notes": ["BoltzTraP2 interpolated the bands from 416 irreducible k-points. The sums over the Fermi surface are at 300 K, without spin–orbit coupling. The plasma frequency is Drude's, unscreened. All electrons are taken to have one mean free path λ, which isn't calculated. Correlations that make electrons heavier are left out.", "In reality an actinide's 5f bands are much changed by spin–orbit coupling and by correlation, which are left out, so these figures are only a rough guide wherever those bands reach the Fermi level.", "These are the figures of the magnetic order that is given, and can change much with that order.", "Where Ce's 4f states lie at the Fermi level, their correlation can make the real velocity and plasma frequency far lower.", "The remaining notes are on the crystal's structure and ground state.", "r²SCAN leaves the 4f electron of trivalent Ce at the Fermi level, which can make an insulator a metal. A partly filled 4f shell has several states in r²SCAN, and a calculation can end in one that is up to 0.1 eV per atom above the lowest.", "A partly filled 5f shell has several states in r²SCAN, and a calculation can end in one that is up to 0.1 eV per atom above the lowest, with another gap and another ranking of the magnetic orders. In our tests, r²SCAN's volumes for metals with moments on uranium ran from 4% too small to 7% too large. In our tests against measurement, r²SCAN bound U₂N₃ too strongly, by 0.12 to 0.15 eV per atom, though it had UN's formation energy right.", "DFT can miss strong correlation in the 5f bands of uranium, so the real states at the Fermi level may be quite different.", "r²SCAN can give a metal moments that are too large, or that the real one lacks, and can choose the wrong order."], "caution": "The crystal's structure or ground state is in some doubt; see the notes after the results.", "structure": {"cell": {"a": 6.386, "b": 11.026, "c": 6.469, "beta": 109.14}, "sites": [["Ce", "4g", 0, 0.1664, 0], ["Ac", "2c", 0, 0, 0.5], ["Ac", "4h", 0, 0.3306, 0.5], ["U", "2b", 0, 0.5, 0], ["N", "4i", 0.2646, 0, 0.2137], ["N", "8j", 0.2196, 0.3477, 0.2016]], "relaxed_in": "r²SCAN", "starting_structure": "a calculated one from the Alexandria database"}, "values": {"plasma_frequency_eV": 1.52, "rms_fermi_velocity_1e5_m_per_s": 2.46, "resistivity_times_mean_free_path_1e-16_ohm_m2": 60.0, "lowest_plasma_frequency_eV": 1.25, "highest_plasma_frequency_eV": 1.84, "resistivity_times_mean_free_path_along_best_axis_1e-16_ohm_m2": 47.9, "resistivity_times_mean_free_path_along_worst_axis_1e-16_ohm_m2": 79.2}, "ground_state": {"method": "r²SCAN", "program": "dft", "energy_above_hull_meV_per_atom": 5, "magnetic_order": "antiferromagnetic"}, "notes_on_the_results": {"notes": ["The plasma frequency is 1.84 eV at 9° from a, 1.41 at 9° from the normal to the ab plane and 1.25 along b, with a root mean square of 1.52. On their own k-mesh, these sums have 0.26 states per eV and atom at the Fermi level.", "The resistivity times λ is 47.9 × 10⁻¹⁶ Ω m² at 15° from [10−1], 60.5 at 14° from [101] and 79.2 along b, with a harmonic mean of 60.0.", "The remaining notes are on the crystal's structure and ground state.", "The ground state's moments on uranium are the spins alone, without the orbital moments that spin–orbit coupling brings. The real moments on uranium, and their order, may be quite different, and in many such metals they vanish."]}, "run_times": {"this_property": ["r²SCAN single point with band energies, 5 runs (24 atoms, 256 k-points, spin-polarised): from 3.8 min (bands at 150 k-points) to 14 min (bands at 320 k-points) on 16 vCPUs (Intel Xeon), summing to 44 min.", "BoltzTraP2, band interpolation and Boltzmann transport, 3 runs (24 atoms, 16 bands): from 4 s (60 irreducible k-points) to 5 s (416 irreducible k-points) on 4 vCPUs (AMD EPYC), summing to 13 s.", "Together these used 12 vCPU-hours."]}}